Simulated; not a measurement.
{"step": "BHOC(CH3)(CHC(CH3)(O))* → BOC(CH3)(CHC(CH3)(O))* + H*", "face": "Mo(110)", "about": "Part of a network of reactions for the thermal atomic layer deposition of Mo on itself. The slab was cut from the crystal at rev-vdW-DF2's lattice (a = 3.149 Å), and is 6.7 Å thick, with its lowest 50% of atoms held. In rev-vdW-DF2's tests of this slab with Cl, CO and an adatom, a finer k-mesh than the energies' moved an energy of adsorption by up to 0.03 eV (1.5%), a wider cell (where the site was the same) by 0.02 eV (0.8%), and more held layers by 0.02 eV (0.9%), where the percentages are of those energies' mean size. ", "method": "Plane-wave PAW DFT in our DFT code. rev-vdW-DF2 made the structures and vibrations, from starts that learned potentials proposed, and r²SCAN+rVV10, optB88-vdW and RPBE are single points on those structures. optB88-vdW is close kin to rev-vdW-DF2, so their agreement shows little, and RPBE has no dispersion, so it binds large fragments too weakly. A star marks what is adsorbed. Each fragment is alone in its cell on a clean face, where a film that grows is crowded and rough. Energies are electronic, with no zero-point energy unless they say so. The slab is Mo64, with its lowest 32 atoms held, in a cell of 1.12 nm² by 25 Å, with a dipole correction. Its k-mesh is 2×2 shifted for structures and 3×3 for energies, which are extrapolated from a Gaussian smearing of 0.2 eV. Each energy had a search for lower electronic states. rev-vdW-DF2's also tested for a magnet, and the other methods have spin only where it found one. Wavenumbers are with the slab held still, so by the reduced mass the stretch of a bond to one of its atoms is too low, by up to about half where that atom is much the lighter. Reactants and products are each at their lowest found, and apart, from runs that aren't among those timed here. Atoms count as bonded within 1.22 times the sum of their covalent radii plus 0.1 Å, and hollows of different stacking aren't told apart.", "search": "The learned potential PET-MAD began 18 scans and 40 guesses with the bonds half made, and refined the lowest, which it also tried at 24 other places. Another learned potential climbed from 32 copies of the lowest tops. DFT tried 2 of the lowest paths, and a lower one may exist. Moves between sites and conformers are taken to be faster than the step. One calculator jumped between all these structures, which is the likely cause of any warning on its trajectory's energy.", "known_errors": ["Against 15 barriers of small molecules on Ru, Rh, Ir and NiAl, derived from measurements (three are those of functionals that match molecular beams, one of them RPBE), the mean absolute error was 0.41 eV (46% of the mean size) in rev-vdW-DF2, 0.50 (55%) in r²SCAN+rVV10, 0.35 (39%) in optB88-vdW and 0.16 (18%) in RPBE. On average rev-vdW-DF2 put the 7 from the gas 0.56 eV (77%) too low, the 5 splittings on the surface 0.29 eV (31%) too low and the 3 recombinations 0.28 eV (22%) too high. In rev-vdW-DF2, 29 differences between them of over 0.2 eV (0.87 on average) were 58% off, and 86% had the right sign. So rev-vdW-DF2 missed our pass mark (0.2 eV and 25%, with differences under 50% off and 85% right in sign). RPBE met it. Trends between faces are barely tested. No measured case had a halogen, a precursor or a large ligand, or was on Mo or a silicide.", "A random 162 steps were searched again on PET-MAD alone, about three times as hard and from another seed. In rev-vdW-DF2 its top was over 0.1 eV lower (about 14% of a typical barrier) in 24, and that much higher in 11. Only 10 of the lower ones were converged saddles that lead to the products, and those were at most 0.5 eV lower.", "As a test of the program alone, VASP made r²SCAN+rVV10 single points on the same structures for 1099 steps of smaller fragments without spin. Its barriers differed from our DFT code's by a mean 0.004 eV (0.6% of their mean size), and by at most 0.03."], "outcome": "The top is a saddle that was converged on DFT's forces, with a negative curvature along its mode. DFT relaxations from its two sides gave the structures before and after it. Those could stop at 0.05 eV/Å, so either may be a shelf and no true minimum.", "top_above_the_reactants_eV": {"rev-vdW-DF2": 0.3, "r²SCAN+rVV10": 0.28, "optB88-vdW": 0.33, "RPBE": 0.31, "range": "0.05 eV, 16% of their mean size (0.05 eV without RPBE)"}, "reaction_energy_eV": {"rev-vdW-DF2": 0.06, "r²SCAN+rVV10": 0.03, "optB88-vdW": 0.07, "RPBE": 0.08, "range": "0.05 eV, of values near zero (0.04 eV without RPBE)", "signs": "too near zero to tell"}, "rates": {"about": "By transition-state theory, at kT/h over the highest in free energy of the top and the two sides, with no tunnelling, diffusion or count of equivalent paths. Where two fragments meet, a constant is per site, and is to be multiplied by both coverages. The adsorbate's atoms vibrate harmonically on a rigid slab, with imaginary modes and those under 50 cm⁻¹ raised to that, which understates the entropy of what is loosely bound.", "°C": [200, 300, 400], "forward": {"rev-vdW-DF2_zero_point_change_to_the_top_eV": -0.1, "rev-vdW-DF2_prefactor_over_the_top_at_300_°C_per_s": "1.6e+13", "log10_rate_constant_per_s": {"rev-vdW-DF2": [11.0, 11.5, 11.8], "r²SCAN+rVV10": [11.2, 11.6, 11.9], "optB88-vdW": [10.7, 11.2, 11.6], "RPBE": [10.9, 11.4, 11.7], "range": [0.5, 0.4, 0.3], "range_without_RPBE": [0.5, 0.4, 0.3]}}, "backward": {"rev-vdW-DF2_zero_point_change_to_the_top_eV": -0.03, "rev-vdW-DF2_prefactor_over_the_top_at_300_°C_per_s": "9.7e+12", "log10_rate_constant_per_s": {"rev-vdW-DF2": [10.7, 11.1, 11.4], "r²SCAN+rVV10": [10.6, 11.0, 11.4], "optB88-vdW": [10.5, 11.0, 11.3], "RPBE": [10.7, 11.2, 11.5], "range": [0.2, 0.2, 0.2], "range_without_RPBE": [0.2, 0.1, 0.1]}}}, "in_rev-vdW-DF2": {"apart": {"BHOC(CH3)(CHC(CH3)(O))*": "B to 3 Mo; H to 1 Mo; C to 1 Mo (×2); C to 2 Mo; O to 2 Mo", "BOC(CH3)(CHC(CH3)(O))*": "B to 3 Mo; C to 1 Mo (×2); C to 2 Mo; O to 2 Mo", "H*": "H to 3 Mo"}, "along_the_path": {"before": {"eV_against_the_top_on_the_structures_mesh": -0.28, "parting_B1–H2_Å": 1.31, "bonded": "B to 3 Mo; H to 1 Mo; C to 1 Mo (×2); C to 2 Mo; O to 2 Mo"}, "top": {"eV_against_the_top_on_the_structures_mesh": 0.0, "parting_B1–H2_Å": 1.8, "bonded": "B to 3 Mo; H to 2 Mo; C to 1 Mo (×2); C to 2 Mo; O to 2 Mo"}, "after": {"eV_against_the_top_on_the_structures_mesh": -0.19, "parting_B1–H2_Å": 2.63, "bonded": "B to 3 Mo; H to 3 Mo; C to 1 Mo (×2); C to 2 Mo; O to 2 Mo"}}, "at_the_top": {"bonds_to_the_slab_Å": {"B1–Mo(s)": [2.17, 2.33, 2.52], "H2–Mo(s)": [1.84, 2.15], "C4–Mo(s)": [2.23], "C9–Mo(s)": [2.44, 2.54], "C11–Mo(s)": [2.22], "O16–Mo(s)": [2.1, 2.29]}, "own_bonds_Å": {"B1–O3": 1.37, "O3–C4": 1.48, "C4–C5": 1.51, "C4–C9": 1.48, "C9–C11": 1.45, "C11–C12": 1.5, "C11–O16": 1.4}, "bader_charge_e": -1.77, "bader_charges_e": {"B1": 0.52, "O3": -1.29, "C4": 0.18, "C5": 0.02, "C9": -0.22, "C11": 0.31, "C12": 0.04, "O16": -1.1}, "work_function_eV": {"clean": 4.84, "with_it": 4.43}, "d_band_centre_of_the_bonded_atoms_when_clean_eV": -0.21, "largest_move_of_a_slab_atom_Å": 0.15, "wavenumbers_cm-1": "564i 79 93 117 128 164 203 214 226 244 266 278 310 351 391 403 430 481 549 584 613 734 776 838 886 974 991 996 1033 1099 1171 1229 1236 1342 1351 1353 1395 1403 1425 1434 1497 2878 2889 2930 2940 2994 3002 3026", "structure_Å": "B1 0.00 0.00 1.61; H2 0.49 -1.73 1.48; O3 0.43 0.56 2.78; C4 1.28 1.65 2.25; C5 0.97 2.91 3.02; H6 1.01 2.70 4.11; H7 1.70 3.70 2.80; H8 -0.04 3.29 2.80; C9 2.67 1.16 2.15; H10 2.78 0.17 2.61; C11 3.96 1.84 2.13; C12 5.00 1.51 3.16; H13 4.80 2.07 4.10; H14 6.01 1.80 2.81; H15 5.01 0.44 3.40; O16 4.07 3.13 1.60; Mo(s) 1.23 1.23 0.06; Mo(s) -0.66 -1.40 0.08; Mo(s) -1.61 1.13 0.04; Mo(s) 2.05 -1.48 0.03; Mo(s) 3.92 1.02 0.07; Mo(s) 2.91 3.82 -0.01; Mo(s) 5.69 3.65 0.08"}}, "run_times": ["a search for a fragment's poses with the learned potential PET-MAD (80 atoms): 537 s on 16 vCPUs (AMD EPYC).", "a search for a step's saddles with the learned potential PET-MAD (80 atoms): 1,058 s on 16 vCPUs (Intel Xeon).", "rev-vdW-DF2 search for a saddle and its ends in our DFT code, with the learned potential PET-MAD choosing the steps (80 atoms): 568 s on 16 vCPUs (AMD EPYC).", "rev-vdW-DF2 relaxation of a slab in our DFT code (64 atoms): 29 s on 16 vCPUs (AMD EPYC).", "rev-vdW-DF2 single point on a slab in our DFT code, with a search for lower electronic states, 3 runs (64 to 80 atoms): 20 to 591 s each on 16 vCPUs (AMD EPYC, Intel Xeon).", "r²SCAN+rVV10 single point on a slab in our DFT code, with a search for lower electronic states, 2 runs (64 to 80 atoms): 166 to 439 s each on 16 vCPUs (AMD EPYC, Intel Xeon).", "optB88-vdW single point on a slab in our DFT code, with a search for lower electronic states, 2 runs (64 to 80 atoms): 41 to 57 s each on 16 vCPUs (AMD EPYC).", "RPBE single point on a slab in our DFT code, with a search for lower electronic states, 2 runs (64 to 80 atoms): 45 to 53 s each on 16 vCPUs (AMD EPYC).", "searches for saddles and their ends with a learned potential, and not DFT (80 atoms): 6 s on one shared H100.", "rev-vdW-DF2 force constants of an adsorbate by finite differences in our DFT code, 3 runs (80 atoms): 638 to 1,234 s each on 16 vCPUs (AMD EPYC, Intel Xeon)."]}